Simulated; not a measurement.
{"formula": "Sr2LaMoO6", "space_group": "C2/m", "property": "band gap and magnetic moments under pressure", "method": {"name": "r²SCAN+U (U = 2.7 eV on Mo), from cells of slightly less and more volume with the shape and atoms relaxed, at 0 K", "program": "dft", "known_error": "In our tests of r²SCAN on nine mostly stiff crystals without moments, the gap's dE/d ln V was on average 1.0 eV from the measured one and its dE/dP 7 meV per GPa, though a soft crystal's error per GPa can be many times that, and those tests say nothing of a magnet's slopes."}, "notes": ["The remaining notes are on the crystal's structure and ground state.", "The gap in r²SCAN+U may be too narrow, but a U on Mo or W can also open a gap in a crystal that is really a metal.", "r²SCAN+U can choose the wrong magnetic order, or give one to a crystal that really has none.", "A U can give moments to a compound with one d electron that really has none, as it does the metal SrVO₃, and VO₂, whose ions really pair."], "structure": {"cell": {"a": 10.136, "b": 5.989, "c": 6.01, "beta": 124.53}, "sites": [["Sr", "4i", 0.2452, 0, 0.7202], ["La", "2a", 0, 0, 0], ["Mo", "2d", 0, 0.5, 0.5], ["O", "4i", 0.285, 0, 0.1799], ["O", "8j", 0.0621, 0.2646, 0.3349]], "relaxed_in": "r²SCAN+U (U = 2.7 eV on Mo)", "starting_structure": "a calculated one from the Alexandria database"}, "values": {"gap_slope_with_pressure_meV_per_GPa": -9.8, "gap_slope_with_log_volume_eV": 1.26, "least_direct_gap_slope_with_log_volume_eV": 1.1, "log_moment_slope_with_log_volume": 0.35, "hydrostatic_bulk_modulus_GPa": 128}, "ground_state": {"method": "r²SCAN+U", "program": "dft", "energy_above_hull_meV_per_atom": 56, "band_gap_eV": 1.27, "magnetic_order": "antiferromagnetic"}, "notes_on_the_results": {"notes": ["With 2% less and more volume (steps of 0.02 in ln V), and the shape and atoms relaxed, in the same magnetic order, the pressure changes by +2.67 and −2.44 GPa, which is a bulk modulus of 128 GPa. Each 1% of volume changes a by 0.35%, b by 0.40% and c by 0.22%, and the angles too.", "The r²SCAN+U gap changes by −24 meV when squeezed and by +26 meV when stretched, so dE/d ln V is 1.26 eV and dE/dP is −9.8 meV per GPa.", "The least direct gap changes by −21 meV when squeezed and by +23 meV when stretched, so its dE/d ln V is 1.10 eV and its dE/dP is −8.6 meV per GPa.", "The integral of the spin density's size, which is 0.12 μB per atom, changes by −0.68% when squeezed and by +0.72% when stretched, so d ln m/d ln V is 0.35.", "The remaining notes are on the crystal's structure and ground state.", "Another structure of this formula, one built by analogy with a form of Sr₂GdMoO₆, in space group P2_1/c, lies 9 meV per atom below the crystal."]}, "run_times": {"this_property": ["r²SCAN+U relaxation in a fixed cell, 11 runs (20 atoms, 140 k-points, spin-polarised): from 40 s (3 steps) to 94 s (6 steps) on 16 vCPUs, summing to 12 min.", "r²SCAN+U single point with band energies, 3 runs (20 atoms, 140 k-points, bands at 37 k-points, spin-polarised): 24 to 32 s each on 16 vCPUs (AMD EPYC), summing to 83 s.", "Together these used 3.5 vCPU-hours."]}}